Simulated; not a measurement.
{"formula": "C16H14O2S", "space_group": "P-1", "property": "relaxed structure and formation energy", "method": {"name": "r²SCAN+rVV10", "program": "dft", "known_error": "On molecular and organic crystals with hydrogen in our tests, none with a Hubbard U, it put 14 formation energies 0.1 eV per atom below their measured enthalpies, and made volumes 5% too small, on average. Its competing phases and elements may have used any of our builds. Put on one zero, their energies agreed within 0.13 meV per atom in nine of ten, but about one magnetic run in fifty ended in another state."}, "notes": ["The hull is built from a list of measured and predicted phases of these elements, in the same method. Most of those were relaxed by a learned potential and then loosely by DFT, which in a few left the potential's cell as it was.", "The formation energy leaves out zero-point energy, which matters with so much hydrogen.", "The cohesive energy is relative to free atoms, and not to free molecules.", "An organic compound can lie far above the hull and still keep, since its bonds change only over high barriers.", "The groups are judged by their atoms' distances, and leave out bonds to metals.", "A label such as C1 counts that element's sites, in the structure's order.", "The formation energy is relative to graphite, H₂ molecules, O₂ molecules and orthorhombic S₈.", "Our list of phases has no other structure of this formula, so none was compared."], "caution": "Some of these results are doubtful; see the notes after them.", "structure": {"cell": {"a": 6.49, "b": 6.813, "c": 14.861, "alpha": 91.34, "beta": 93.26, "gamma": 105.57}, "sites": [["C", "2i", 0.0009, 0.2613, 0.0376], ["C", "2i", 0.0091, 0.2247, 0.5843], ["C", "2i", 0.0401, 0.2361, 0.6774], ["C", "2i", 0.056, 0.7514, 0.8017], ["C", "2i", 0.0794, 0.2808, 0.1281], ["C", "2i", 0.1098, 0.2679, 0.8783], ["C", "2i", 0.1519, 0.2947, 0.9687], ["C", "2i", 0.1866, 0.2665, 0.5317], ["C", "2i", 0.2228, 0.7891, 0.9807], ["C", "2i", 0.2463, 0.2908, 0.7209], ["C", "2i", 0.2779, 0.8057, 0.8211], ["C", "2i", 0.286, 0.3077, 0.8195], ["C", "2i", 0.3075, 0.8106, 0.6351], ["C", "2i", 0.3588, 0.823, 0.9115], ["C", "2i", 0.3921, 0.3194, 0.5724], ["C", "2i", 0.4249, 0.3342, 0.6664], ["H", "2i", -0.0129, 0.7326, 0.7329], ["H", "2i", 0.0531, 0.7833, 0.1509], ["H", "2i", 0.0995, 0.7957, 0.2834], ["H", "2i", 0.1521, 0.816, 0.4472], ["H", "2i", 0.1641, 0.2587, 0.4586], ["H", "2i", 0.2044, 0.9132, 0.6306], ["H", "2i", 0.2512, 0.3236, 0.1436], ["H", "2i", 0.2136, 0.6518, 0.6258], ["H", "2i", 0.2909, 0.7963, 0.0494], ["H", "2i", 0.3199, 0.3476, 0.9924], ["H", "2i", 0.3915, 0.611, 0.2303], ["H", "2i", 0.4223, 0.8469, 0.5832], ["H", "2i", 0.5323, 0.3546, 0.5333], ["H", "2i", 0.5305, 0.8622, 0.9268], ["O", "2i", 0.3743, 0.6093, 0.2978], ["O", "2i", 0.4767, 0.3583, 0.8524], ["S", "2i", 0.4676, 0.853, 0.7401]], "relaxed_in": "r²SCAN+rVV10", "before_relaxation": {"source": "a measured one from the Crystallography Open Database", "space_group": "P-1", "cell": {"a": 6.652, "b": 7.022, "c": 15.025, "alpha": 90.79, "beta": 93.41, "gamma": 105.72}, "sites": [["C", "2i", 0.0041, 0.2617, 0.0367], ["C", "2i", 0.0096, 0.2295, 0.5873], ["C", "2i", 0.0435, 0.2416, 0.6797], ["C", "2i", 0.0558, 0.7527, 0.8045], ["C", "2i", 0.0792, 0.2801, 0.1264], ["C", "2i", 0.1152, 0.2676, 0.8791], ["C", "2i", 0.1553, 0.296, 0.968], ["C", "2i", 0.1792, 0.2667, 0.5341], ["C", "2i", 0.2137, 0.7881, 0.9824], ["C", "2i", 0.2466, 0.2918, 0.7209], ["C", "2i", 0.2725, 0.8047, 0.8244], ["C", "2i", 0.2888, 0.3085, 0.8196], ["C", "2i", 0.3098, 0.8098, 0.6394], ["C", "2i", 0.35, 0.8217, 0.9145], ["C", "2i", 0.3812, 0.3159, 0.5726], ["C", "2i", 0.4182, 0.3319, 0.6654], ["H", "2i", 0.0011, 0.7397, 0.7442], ["H", "2i", 0.0252, 0.7788, 0.1452], ["H", "2i", 0.0731, 0.7847, 0.2844], ["H", "2i", 0.1291, 0.804, 0.4393], ["H", "2i", 0.1562, 0.2581, 0.471], ["H", "2i", 0.215, 0.8951, 0.6369], ["H", "2i", 0.2261, 0.3159, 0.1406], ["H", "2i", 0.2278, 0.6708, 0.6336], ["H", "2i", 0.2681, 0.799, 0.0427], ["H", "2i", 0.2985, 0.3439, 0.9883], ["H", "2i", 0.383, 0.615, 0.246], ["H", "2i", 0.4034, 0.8406, 0.5904], ["H", "2i", 0.496, 0.3392, 0.5357], ["H", "2i", 0.4967, 0.8564, 0.9287], ["O", "2i", 0.3809, 0.6145, 0.3011], ["O", "2i", 0.4738, 0.3572, 0.852], ["S", "2i", 0.463, 0.8518, 0.7447]]}}, "values": {"formation_energy_eV_per_atom": -0.116, "energy_above_hull_meV_per_atom": 176, "cohesive_energy_eV_per_atom": 5.11, "band_gap_eV": 1.77, "gap_is_direct": true, "least_direct_gap_eV": 1.77, "density_g_per_cm3": 1.42, "volume_Å3_per_atom": 9.57, "magnetic_order": "none", "covalent_groups_of_non_metals_per_formula_unit": {"C16H14O2S": 1}, "dimensions_of_bonding": 0, "is_polar": false, "nearest_neighbours_Å": {"H–O": 1.02, "C–H": 1.08, "C–O": 1.26, "C–C": 1.35, "C–S": 1.74}, "neighbours": {"C1 and C10": "3 C at 1.40 to 1.47 Å", "C2, C3, C4, C5, C6, C7, C8, C9, C14 and C15": "1 H at 1.08 to 1.09 Å and 2 C at 1.35 to 1.45 Å (C–C–C 119 to 128°)", "C11": "2 C at 1.40 and 1.41 Å (119° apart) and 1 S at 1.74 Å", "C12 and C16": "1 O at 1.26 to 1.33 Å and 2 C at 1.40 to 1.47 Å", "C13": "3 H at 1.09 Å and 1 S at 1.80 Å", "H1, H2, H3, H4, H5, H6, H7, H8, H9, H10, H12, H13 and H14": "1 C at 1.08 to 1.09 Å", "H11": "1 O at 1.02 Å, facing 1 O at 1.52 Å (O–H···O 153°)", "O1": "1 H at 1.02 Å and 1 C at 1.33 Å", "O2": "1 C at 1.26 Å", "S": "2 C at 1.74 and 1.80 Å (104° apart)"}, "lowest_mixture_of_other_formulas": [{"formula": "C", "share_of_atoms": 0.409}, {"formula": "CH4", "space_group": "I-43m", "share_of_atoms": 0.379, "formation_energy_eV_per_atom": -0.258, "structure_is_from": "the Materials Project"}, {"formula": "H2O", "space_group": "R-3", "share_of_atoms": 0.182, "formation_energy_eV_per_atom": -1.067, "structure_is_from": "the Materials Project"}, {"formula": "S", "share_of_atoms": 0.03}], "energy_above_that_mixture_meV_per_atom": 176}, "measured": ["Measured at 173 K: a = 6.652 Å, b = 7.022 Å, c = 15.025 Å, α = 90.79°, β = 93.41° and γ = 105.72° (Sarojini et al., Acta Crystallographica E, 2007; COD 2215747). The relaxed volume is 6.3% smaller. In the measured cell, the relaxed fractional coordinates put every atom but H within 0.08 Å of its measured place, and every H within 0.25 Å. A measured place of H is often rough, above all where it was found with X-rays, which hardly see H and put it too near the atom that it is bonded to."], "notes_on_the_results": {"notes": ["DFT reaches this structure both by itself and after a learned potential has taken the relaxation's first steps. No distortion of lower symmetry was looked for, except any that an order of spins or orbitals brings, so the crystal may be unstable against one.", "Its volume ends 6% smaller than in the measured structure from which it began. The calculation leaves out thermal and zero-point expansion.", "The strongest bonds, judged by their lengths, form separate C₁₆H₁₄O₂S groups, and the shortest contact between those is H–H at 2.26 Å. Between atoms other than H it is C–O at 3.18 Å.", "No moments survive from a start with parallel spins.", "The band gap is direct, at the zone-boundary point k = (0, 0, 0.5). The valence bands are as high at the zone-boundary point k = (0.5, 0, 0), to within 0.01 eV. Here k is in the reciprocal axes of the conventional cell.", "In our tests on crystals of molecules, so narrow a gap in r²SCAN+rVV10 was typically 25 to 40% narrower than HSE06's, which may itself be too narrow."]}, "run_times": {"relaxation_and_ground_state": ["The learned potential PET-MAD, first guess at the structure, which DFT may not use (66 atoms): 73 s on 4 vCPUs (AMD EPYC).", "r²SCAN+rVV10 single point, 2 runs (66 atoms, 18 k-points, spin-polarised): 11 to 15 s each on 16 vCPUs (AMD EPYC).", "r²SCAN+rVV10 relaxation, 4 runs (66 atoms): from 24 s (12 k-points, 12 steps) to 55 s (72 k-points, 2 steps) on 16 vCPUs, summing to 2.3 min.", "r²SCAN+rVV10 single point with band energies, 2 runs (66 atoms, 18 k-points): 33 s (bands at 67 k-points) and 33 s (bands at 51 k-points) on 16 vCPUs (Intel Xeon).", "Together these used 66 vCPU-minutes."]}}